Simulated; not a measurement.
{"formula": "CuAlTeSe", "space_group": "Cc", "property": "surface energy and band edges", "of": {"face": "(1 1 0)", "terminations": ["Cu, with Te at 0.65 Å and Cu at 1.43 Å beneath it as cut", "Te, with Al at 0.80 Å beneath it as cut"]}, "method": {"name": "r²SCAN on a slab, with HSE06 for the band edges that are marked so", "program": "dft", "known_error": "In our tests on ten faces, ionisation energies were on average 0.4 eV off in HSE06 and 0.8 in r²SCAN, and up to 1.1 and 1.7 too low (MgO), and seven faces' affinities 0.3 and 0.4 eV off on average, and up to 0.9 and 1.2; the surface energy is untested."}, "notes": ["The cut breaks 5.3 Cu–Te (2.57 to 2.58 Å), 2.7 Al–Te (2.62 Å) and 2.7 Cu–Se (2.43 Å) bonds per nm², for the two new faces together.", "The slab's two sides differ, so its energy and stress are their means, and any pair of numbers is in the order of the terminations.", "The slab is bare and stoichiometric. A learned potential (PET-OMat) chose its cut and starting positions, from which r²SCAN relaxed it, with its middle held. A reconstruction may have been missed.", "The values leave out spin–orbit coupling.", "The remaining notes are on the crystal's structure and ground state.", "r²SCAN puts Cu's and Ag's filled d levels too high, so such a compound's gap is typically 0.6 to 1.1 eV too narrow, and can close."], "caution": "Some of these results are doubtful; see the notes after them.", "structure": {"cell": {"a": 8.228, "b": 8.225, "c": 7.037, "beta": 124.99}, "sites": [["Cu", "4a", 0, 0.1375, 0], ["Al", "4a", 0.0245, 0.3869, 0.499], ["Te", "4a", 0.1355, 0.1218, 0.7498], ["Se", "4a", 0.1385, 0.3758, 0.2491]], "relaxed_in": "r²SCAN", "starting_structure": "a calculated one from the Open Quantum Materials Database", "slab": {"atoms": 32, "thickness_A": 20.9, "surface_cell": {"a": 5.82, "b": 7.04, "gamma": 113.9}}}, "values": {"mean_surface_energy_J_per_m2": 0.42, "ionisation_energy_eV": [4.96, 5.23], "electron_affinity_eV": [3.44, 3.71], "ionisation_energy_hse06_eV": [5.5, 5.74], "electron_affinity_hse06_eV": [3.34, 3.57], "mean_tensile_surface_stress_averaged_over_directions_N_per_m": 0.4, "outer_atoms_move_out_from_slab_middle_A": [{"Cu": -1.15}, {"Te": 0.02}]}, "ground_state": {"method": "r²SCAN", "program": "dft", "energy_above_hull_meV_per_atom": 16, "magnetic_order": "none"}, "notes_on_the_results": {"notes": ["Relaxing forms new Cu–Cu bonds of 2.69 Å.", "It moves Cu atoms by up to 1.3 Å, so the values are of a face that has rearranged, and may no longer end as it was cut.", "Another cut of this face gives 0.44 J/m², as the mean of its two sides."]}, "run_times": {"this_property": ["The learned potential PET-OMat, first guess at the structure, which DFT may not use (8 atoms): 12 s on 4 vCPUs (AMD EPYC).", "The learned potential PET-OMat, screening and relaxations of candidate slabs, 3 runs (at most 128 atoms): from 52 s (1 face) to 3.5 min (14 faces) on 16 vCPUs (Intel Xeon), summing to 5.3 min.", "r²SCAN relaxation in a fixed cell, 12 runs (9 k-points, cell with vacuum): from 25 s (24 atoms, 5 steps) to 58 s (40 atoms, 5 steps) on 16 vCPUs (AMD EPYC), summing to 7.0 min.", "r²SCAN single point, 11 runs: from 13 s (8 atoms, 54 k-points) to 58 s (24 atoms, 9 k-points, cell with vacuum) on 4 vCPUs (AMD EPYC), summing to 5.8 min.", "r²SCAN single point, 14 runs (cell with vacuum): from 20 s (24 atoms, 12 k-points) to 62 s (32 atoms, 12 k-points) on 16 vCPUs (AMD EPYC), summing to 6.3 min.", "r²SCAN single point with band energies, 6 runs (cell with vacuum): from 56 s to 72 s (both of those: 32 atoms, 12 k-points, bands at 29 k-points) on 16 vCPUs (AMD EPYC), summing to 6.5 min.", "r²SCAN single point with band energies, 2 runs (8 atoms, bands at 1 k-point): 8 s (36 k-points) and 10 s (60 k-points) on 4 vCPUs (AMD EPYC).", "HSE06 single point with band energies (8 atoms, 60 k-points, bands at 3 k-points): 35 s on 16 vCPUs (AMD EPYC).", "HSE06 single point, 6 runs (24 atoms, cell with vacuum): from 5.1 min (4 k-points) to 12 min (6 k-points) on 16 vCPUs (AMD EPYC), summing to 46 min.", "Together these used 20 vCPU-hours.", "These runs were for 6 cuts of its faces together."]}}